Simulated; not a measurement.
{"material": "amorphous SiO₂/largely crystalline HfO₂ with an oxide layer of 75% V and 25% Ti", "family": "dipole layers between amorphous silica and largely crystalline hafnia", "design": {"dopant": "V", "codopant": "Ti", "share": 25}, "added_cations_1e14_per_cm2": {"Ti": 1.81, "V": 5.44}, "method": "Learned potentials made this structure. NEP89 quenched the two films, and PET-MAD relaxed them, and then, with every mass set to 25 u, melted the middle of the stack at 5000 K, held it at 3200 K for 4.5 ps, cooled it to 1400 K in 9 ps and then to 100 K, and relaxed it. r²SCAN at 500 eV (PAW, Γ point, dipole correction) then relaxed it for up to 12 steps, towards 0.12 eV/Å. Atoms tagged 0 stayed where the potentials put them, and those tagged 2 moved as one body. The undoped stacks' and crystalline oxides' values were calculated beforehand in the DFT code, with the same PAW files. A threshold shift is the vacuum step of a blank, which is the same stack with a layer of HfO₂, less this stack's.", "check_against_measurements": "This method missed its check: for six elements, differences between mean shifts were 0.32 V off, where 0.25 was allowed and predicting no change gives 0.44. That supports a large change's direction, and not its size. The other quantities are unchecked. Measured with Ti alone, in other stacks: about +0.25 V for 1 nm of its oxide (Maeng et al., Applied Physics Letters 96, 082905, 2010). No measured shift was compared for V.", "limits": "There is no silicon channel, gate metal or fixed charge, and the layer was put at the interface by hand. The potentials have no explicit long-range electrostatics. PET-MAD's energies favour large dipoles more than r²SCAN's do, so it probably exaggerates differences between layers. The slab's free faces can set its gap. The melt's height is fixed by an assumed volume for each oxide, which the added thickness mostly repeats.", "note": "This is one small glass. Its step scatters from glass to glass by 0.6 to 1.2 V, depending on the layer, so only the mean of many is a prediction. A state's shares are as the DFT code divides it among the atoms, and another division would give other shares.", "zero_of_the_shifts": "The blank only adds HfO₂ to HfO₂, which should shift nothing, yet its vacuum step lies 0.26 ± 0.05 V from that of the stack with no layer, for an unknown cause. So the zero of these shifts is unsure by about that much, and those from the blank were mostly more negative than the measured ones. This layer's mean shift is negative from the blank and positive from the stack with no layer, so the calculation doesn't show which way it moves a threshold.", "threshold_shift_of_all_cells_V": {"mean": -0.222, "standard_error": 0.061, "cells": 125, "mean_from_the_stack_with_no_layer": 0.061}, "r2SCAN": {"vacuum_step_hafnia_less_silica_eV": -1.576, "slab_gap_eV": 2.428, "highest_filled_state_shares": {"O": 0.93, "Si": 0.0, "Hf": 0.05, "V": 0.0, "Ti": 0.01}, "lowest_empty_state_shares": {"O": 0.26, "Si": 0.0, "Hf": 0.03, "V": 0.67, "Ti": 0.04}, "threshold_shift_V": 0.31, "largest_force_left_eV_per_angstrom": 0.098, "dopants": {"Ti": {"effective_coordination_number": 4.93, "oxygen_bond_angstrom": 1.891, "share_of_its_oxygens_on_Si": 0.11, "share_of_its_oxygens_on_Hf": 0.56}, "V": {"effective_coordination_number": 3.84, "oxygen_bond_angstrom": 1.713, "share_of_its_oxygens_on_Si": 0.17, "share_of_its_oxygens_on_Hf": 0.52}}, "Si_O_Si_bridges": 44, "oxygens_on_one_Si": 8, "O_O_bonds": 0}, "structure_from_the_learned_potentials": {"cell_angstrom": [10.5, 10.5, 30.0], "elements": "O O Si O O O O O O Si Si O Si Si Si O O O Si O O O Si O O O Si Si O O Si O O O Si O Si O O Si O O O O O Si O Si O Si Si O O Si Si Si O O O O O Si O O O O Si Si O O O O Hf O O Hf Hf O O Hf O O O Hf O O O O O O O O O Hf O O O Hf Hf O O Hf O Hf O O Hf O Hf O Hf O O O Hf O Hf Hf O O O O O Hf Hf O Hf Hf Hf Hf O O O O O O Hf O O O O Hf O O V V O O O O V Ti V V Ti O O O O O O O O O O O V O O O O", "tags": "011110111000001011111011111000010110111000100010011000110110111011010101211221211111222112112222112221111222212121111222221121121111112211222222111111111111111111111111111", "positions_angstrom": [[4.499, 5.243, 8.252], [1.887, 2.726, 10.042], [5.522, 4.722, 11.893], [9.424, 7.128, 14.324], [2.296, 7.743, 11.415], [5.368, 9.921, 8.082], [4.224, 2.004, 10.436], [10.014, 8.281, 8.961], [0.127, 9.246, 11.507], [0.792, 3.009, 8.902], [7.914, 2.068, 6.628], [8.447, 5.785, 8.761], [2.76, 0.124, 5.888], [0.438, 2.083, 6.117], [9.242, 6.937, 9.625], [2.792, 8.955, 5.474], [1.232, 5.635, 12.538], [8.391, 7.988, 10.616], [0.965, 10.457, 12.226], [6.171, 6.193, 12.082], [0.052, 1.269, 11.957], [0.823, 3.657, 5.733], [3.732, 8.293, 10.871], [6.4, 1.02, 10.068], [3.18, 9.902, 15.84], [5.386, 1.642, 12.68], [2.788, 1.961, 11.146], [3.788, 9.513, 8.275], [1.086, 4.467, 8.183], [6.609, 2.054, 5.623], [2.963, 7.455, 6.305], [4.509, 7.185, 9.977], [4.731, 3.863, 5.998], [8.254, 2.109, 11.775], [3.881, 5.734, 9.66], [4.02, 1.155, 5.469], [1.427, 6.369, 11.106], [1.31, 10.07, 13.759], [4.757, 8.567, 12.1], [8.201, 5.135, 7.304], [9.337, 1.757, 5.875], [6.716, 5.608, 6.735], [6.984, 8.292, 13.498], [8.079, 3.522, 7.332], [2.84, 0.066, 7.507], [6.01, 0.874, 8.497], [4.232, 4.834, 10.937], [5.057, 2.26, 6.155], [9.622, 5.495, 6.534], [9.435, 1.609, 10.81], [5.706, 2.031, 11.121], [3.342, 8.028, 7.782], [1.396, 0.926, 5.427], [5.08, 5.308, 6.722], [1.677, 10.159, 15.344], [5.679, 7.508, 12.905], [7.493, 1.018, 7.818], [2.324, 0.432, 11.488], [2.277, 5.794, 9.842], [1.676, 6.366, 6.322], [9.681, 6.992, 17.35], [4.342, 2.668, 13.458], [9.897, 2.765, 9.752], [4.261, 6.503, 5.924], [3.546, 9.536, 9.865], [4.442, 7.529, 16.842], [0.707, 5.04, 6.671], [9.527, 9.176, 10.295], [0.707, 1.94, 7.699], [10.258, 3.214, 13.919], [5.08, 1.998, 7.768], [9.113, 0.207, 10.019], [9.056, 4.786, 23.034], [6.774, 2.992, 16.785], [0.409, 8.573, 19.333], [3.805, 2.2, 24.139], [7.305, 2.2, 24.141], [7.037, 6.727, 15.719], [5.554, 6.149, 24.514], [4.479, 9.513, 17.367], [5.104, 2.275, 20.596], [5.868, 0.398, 16.393], [8.734, 4.529, 17.348], [4.944, 2.199, 16.741], [0.301, 8.923, 22.758], [9.057, 3.344, 24.563], [3.804, 8.922, 22.755], [2.514, 2.456, 19.842], [8.626, 7.478, 20.246], [3.808, 6.2, 22.556], [9.961, 2.029, 20.212], [3.829, 9.146, 19.294], [7.299, 8.921, 22.756], [9.049, 10.035, 23.041], [7.302, 6.202, 22.556], [9.05, 0.9, 24.513], [2.035, 10.405, 20.924], [7.336, 5.871, 20.425], [5.552, 10.039, 23.044], [7.309, 3.672, 22.747], [2.054, 3.342, 24.557], [0.72, 3.492, 19.865], [8.785, 9.574, 18.366], [3.911, 4.065, 20.179], [9.226, 5.054, 20.925], [0.305, 6.203, 22.554], [5.557, 4.788, 23.032], [5.553, 0.904, 24.52], [0.301, 7.446, 24.144], [4.976, 3.598, 18.379], [3.803, 7.446, 24.144], [6.732, 5.738, 18.416], [9.049, 8.59, 24.568], [1.233, 1.218, 15.779], [0.145, 0.146, 20.256], [5.765, 10.329, 20.862], [0.164, 6.789, 20.489], [0.303, 2.199, 24.138], [2.052, 6.147, 24.51], [3.807, 3.671, 22.746], [2.053, 0.9, 24.511], [0.301, 0.952, 22.554], [1.957, 7.463, 20.973], [6.988, 1.725, 20.609], [7.299, 7.446, 24.145], [3.73, 5.871, 19.366], [10.302, 5.238, 13.838], [2.052, 10.034, 23.039], [7.269, 9.052, 19.887], [3.839, 7.42, 20.47], [6.014, 7.555, 20.471], [0.484, 5.428, 18.969], [2.004, 4.638, 20.97], [4.068, 0.956, 18.153], [3.81, 0.952, 22.556], [2.052, 8.589, 24.566], [3.779, 0.678, 20.173], [0.521, 3.194, 17.789], [7.3, 0.952, 22.557], [0.305, 3.672, 22.744], [5.55, 8.593, 24.573], [2.056, 4.786, 23.032], [9.053, 6.149, 24.512], [5.555, 3.346, 24.559], [8.015, 7.867, 14.854], [0.203, 1.614, 17.11], [0.667, 0.469, 18.289], [8.442, 4.734, 13.196], [5.586, 4.885, 21.008], [4.854, 4.937, 16.102], [8.632, 2.988, 13.334], [10.217, 8.716, 17.652], [10.15, 5.309, 17.308], [5.238, 6.466, 15.791], [7.534, 0.047, 17.207], [6.334, 3.55, 11.113], [7.194, 0.888, 18.882], [8.275, 9.236, 15.826], [0.418, 5.214, 15.784], [4.092, 2.32, 14.998], [2.938, 2.671, 12.612], [6.41, 9.096, 18.028], [7.406, 3.553, 19.639], [10.392, 6.265, 10.537], [5.027, 4.146, 13.326], [9.09, 1.265, 16.805], [6.714, 4.061, 18.143], [0.705, 9.161, 16.183], [8.813, 10.136, 20.952], [4.785, 6.966, 14.164], [7.722, 2.333, 14.452]]}, "structure_after_r2SCAN": {"cell_angstrom": [10.5, 10.5, 30.0], "elements": "O O Si O O O O O O Si Si O Si Si Si O O O Si O O O Si O O O Si Si O O Si O O O Si O Si O O Si O O O O O Si O Si O Si Si O O Si Si Si O O O O O Si O O O O Si Si O O O O Hf O O Hf Hf O O Hf O O O Hf O O O O O O O O O Hf O O O Hf Hf O O Hf O Hf O O Hf O Hf O Hf O O O Hf O Hf Hf O O O O O Hf Hf O Hf Hf Hf Hf O O O O O O Hf O O O O Hf O O V V O O O O V Ti V V Ti O O O O O O O O O O O V O O O O", "tags": "011110111000001011111011111000010110111000100010011000110110111011010101211221211111222112112222112221111222212121111222221121121111112211222222111111111111111111111111111", "positions_angstrom": [[4.499, 5.243, 8.252], [1.882, 2.742, 10.042], [5.507, 4.742, 11.875], [9.432, 7.149, 14.296], [2.306, 7.745, 11.408], [5.368, 9.921, 8.082], [4.22, 2.037, 10.424], [10.006, 8.283, 8.926], [0.15, 9.26, 11.443], [0.792, 3.009, 8.902], [7.914, 2.068, 6.628], [8.447, 5.785, 8.761], [2.76, 0.124, 5.888], [0.438, 2.083, 6.117], [9.241, 6.946, 9.608], [2.792, 8.955, 5.474], [1.254, 5.622, 12.502], [8.398, 8.0, 10.598], [0.972, 10.465, 12.182], [6.164, 6.209, 12.066], [0.039, 1.272, 11.945], [0.823, 3.657, 5.733], [3.738, 8.299, 10.857], [6.382, 1.02, 10.073], [3.17, 9.93, 15.804], [5.372, 1.668, 12.669], [2.788, 1.986, 11.137], [3.788, 9.513, 8.275], [1.086, 4.467, 8.183], [6.609, 2.054, 5.623], [2.963, 7.455, 6.305], [4.518, 7.194, 9.967], [4.731, 3.863, 5.998], [8.247, 2.124, 11.749], [3.879, 5.749, 9.645], [4.02, 1.155, 5.469], [1.433, 6.377, 11.077], [1.321, 10.065, 13.711], [4.759, 8.585, 12.086], [8.201, 5.135, 7.304], [9.337, 1.757, 5.875], [6.716, 5.608, 6.735], [6.994, 8.303, 13.473], [8.079, 3.522, 7.332], [2.84, 0.066, 7.507], [6.01, 0.874, 8.497], [4.216, 4.85, 10.927], [5.057, 2.26, 6.155], [9.622, 5.495, 6.534], [9.43, 1.612, 10.79], [5.699, 2.051, 11.109], [3.342, 8.028, 7.782], [1.396, 0.926, 5.427], [5.08, 5.308, 6.722], [1.669, 10.17, 15.294], [5.676, 7.524, 12.884], [7.493, 1.018, 7.818], [2.328, 0.456, 11.461], [2.276, 5.822, 9.804], [1.676, 6.366, 6.322], [9.639, 7.03, 17.309], [4.328, 2.695, 13.441], [9.894, 2.776, 9.748], [4.261, 6.503, 5.924], [3.539, 9.546, 9.862], [4.438, 7.578, 16.815], [0.707, 5.04, 6.671], [9.528, 9.186, 10.251], [0.707, 1.94, 7.699], [10.239, 3.25, 13.906], [5.08, 1.998, 7.768], [9.102, 0.217, 9.999], [9.063, 4.854, 22.976], [6.773, 3.055, 16.733], [0.397, 8.634, 19.286], [3.811, 2.268, 24.082], [7.311, 2.269, 24.084], [7.024, 6.754, 15.672], [5.56, 6.217, 24.456], [4.485, 9.561, 17.319], [5.119, 2.326, 20.54], [5.869, 0.462, 16.354], [8.733, 4.558, 17.337], [4.947, 2.26, 16.702], [0.307, 8.991, 22.7], [9.064, 3.412, 24.506], [3.811, 8.99, 22.697], [2.531, 2.524, 19.766], [8.629, 7.542, 20.196], [3.815, 6.269, 22.498], [9.99, 2.096, 20.147], [3.836, 9.204, 19.248], [7.305, 8.989, 22.698], [9.056, 10.103, 22.983], [7.309, 6.27, 22.498], [9.056, 0.969, 24.456], [2.036, 10.48, 20.867], [7.343, 5.937, 20.363], [5.559, 10.107, 22.986], [7.315, 3.74, 22.69], [2.06, 3.41, 24.499], [0.742, 3.553, 19.789], [8.789, 9.628, 18.295], [3.928, 4.121, 20.125], [9.239, 5.112, 20.862], [0.311, 6.271, 22.496], [5.564, 4.857, 22.975], [5.56, 0.972, 24.462], [0.308, 7.514, 24.086], [5.0, 3.654, 18.341], [3.809, 7.515, 24.086], [6.737, 5.803, 18.355], [9.055, 8.658, 24.51], [1.215, 1.225, 15.718], [0.15, 0.204, 20.19], [5.784, 10.383, 20.807], [0.177, 6.849, 20.426], [0.309, 2.267, 24.08], [2.059, 6.215, 24.452], [3.813, 3.739, 22.688], [2.059, 0.968, 24.453], [0.307, 1.02, 22.497], [1.964, 7.533, 20.912], [7.002, 1.771, 20.543], [7.306, 7.514, 24.087], [3.738, 5.927, 19.32], [10.313, 5.259, 13.79], [2.059, 10.102, 22.981], [7.276, 9.112, 19.821], [3.848, 7.473, 20.422], [6.023, 7.615, 20.403], [0.512, 5.493, 18.905], [2.003, 4.703, 20.915], [4.076, 1.012, 18.105], [3.817, 1.02, 22.499], [2.059, 8.658, 24.509], [3.785, 0.732, 20.109], [0.547, 3.25, 17.715], [7.306, 1.02, 22.5], [0.311, 3.74, 22.686], [5.556, 8.661, 24.515], [2.063, 4.854, 22.975], [9.06, 6.217, 24.454], [5.562, 3.414, 24.501], [8.023, 7.888, 14.825], [0.202, 1.67, 17.044], [0.658, 0.518, 18.218], [8.458, 4.776, 13.15], [5.598, 4.952, 20.956], [4.816, 4.967, 16.085], [8.618, 3.028, 13.294], [10.211, 8.738, 17.597], [10.148, 5.352, 17.264], [5.224, 6.493, 15.777], [7.545, 0.095, 17.132], [6.329, 3.572, 11.103], [7.205, 0.938, 18.821], [8.273, 9.283, 15.771], [0.404, 5.247, 15.743], [4.069, 2.348, 14.979], [2.924, 2.692, 12.602], [6.417, 9.15, 17.967], [7.41, 3.605, 19.59], [10.395, 6.282, 10.522], [5.016, 4.17, 13.308], [9.086, 1.32, 16.747], [6.737, 4.119, 18.09], [0.7, 9.16, 16.124], [8.813, 10.212, 20.885], [4.788, 6.987, 14.149], [7.673, 2.409, 14.406]]}, "run_times": ["melt and quench of 2 cells with the learned potential PET-MAD, 64 runs (171 atoms): 2,806 to 5,474 s each on 4 vCPUs (AMD EPYC, Intel Xeon).", "r²SCAN relaxation, 127 runs (171 atoms): 115 to 875 s each on 16 vCPUs (AMD EPYC, Intel Xeon).", "HSE06 single point, 4 runs (171 atoms): 516 to 1,240 s each on 16 vCPUs (AMD EPYC, Intel Xeon)."]}